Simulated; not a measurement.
{"material": "amorphous Fe₆₂Co₂₈Zr₁₀", "nominal_atomic_percent": {"Co": 28.0, "Fe": 62.0, "Zr": 10.0}, "how_its_cells_were_made": "The learned potential PET-OMat-S 1.0 cooled 4 melts of about 100 atoms (starting temperature 1700 to 1800 K) at 14 to 40 K/ps, with its pressure corrected to DFT's, to 45% of their starting temperature, and then to 300 K in a few ps. VASP, in r²SCAN at one k-point, with collinear spin from a ferromagnetic start, then relaxed each glass's atoms and volume at 0 K. So fast a quench leaves more disorder than a real glass has, and the composition may really crystallise or unmix.", "cell": "Number 4 of 4. One cell's values scatter about the glass's.", "atoms_in_the_cell": {"Co": 28, "Fe": 62, "Zr": 10}, "structure": {"method": "A learned potential's quench, relaxed in r²SCAN by VASP.", "cubic_cell_side_angstrom": 10.854, "positions_angstrom": {"Co": [[6.65, 3.38, 5.14], [5.94, 9.79, 5.12], [4.05, 9.79, 9.57], [3.18, 3.39, 10.13], [4.53, 5.22, 9.23], [3.89, 6.91, 2.0], [1.94, 2.03, 6.22], [4.52, 9.72, 7.28], [10.54, 2.43, 2.51], [2.76, 0.62, 2.0], [3.88, 0.71, 5.67], [4.58, 7.22, 10.55], [3.1, 4.81, 2.79], [10.47, 0.65, 6.47], [9.22, 0.86, 3.75], [2.91, 3.73, 7.84], [4.37, 10.66, 3.58], [7.91, 2.04, 9.93], [8.6, 3.27, 3.62], [2.29, 7.8, 6.5], [8.31, 0.69, 7.72], [7.91, 6.07, 8.08], [4.87, 7.63, 6.06], [2.76, 8.85, 2.85], [1.27, 4.13, 1.28], [0.42, 6.55, 10.51], [9.29, 7.54, 6.88], [3.52, 7.76, 8.42]], "Fe": [[1.46, 1.92, 0.52], [0.87, 4.15, 6.86], [6.05, 5.03, 6.94], [3.97, 1.1, 10.6], [1.5, 6.68, 1.92], [9.82, 9.66, 7.88], [4.2, 2.45, 3.94], [6.34, 6.78, 1.93], [2.6, 4.15, 5.13], [8.34, 10.24, 9.72], [9.18, 5.15, 10.15], [10.4, 0.66, 9.37], [0.62, 7.87, 8.27], [7.5, 8.2, 3.42], [5.3, 1.22, 2.02], [9.7, 9.37, 3.29], [3.67, 2.99, 1.5], [10.76, 9.17, 10.18], [2.81, 5.59, 0.21], [5.86, 2.7, 0.16], [7.87, 8.95, 0.89], [9.02, 7.7, 9.47], [2.04, 5.9, 8.68], [9.85, 4.49, 1.57], [7.02, 6.6, 10.49], [3.72, 1.15, 8.03], [7.3, 10.49, 2.72], [0.04, 8.97, 5.82], [6.86, 4.42, 9.42], [0.8, 7.96, 3.84], [10.79, 2.57, 5.03], [5.73, 6.98, 8.25], [2.78, 6.69, 4.38], [0.89, 9.12, 1.59], [3.23, 9.29, 5.12], [6.11, 3.5, 2.7], [8.47, 9.94, 5.3], [6.1, 0.87, 6.56], [1.89, 2.57, 3.24], [0.77, 4.17, 9.79], [2.32, 8.11, 10.55], [5.04, 8.17, 3.71], [7.13, 7.07, 5.58], [4.58, 3.05, 6.28], [9.99, 2.7, 0.06], [7.87, 2.02, 1.76], [10.38, 5.76, 8.2], [7.55, 4.52, 1.05], [6.22, 8.87, 9.9], [6.55, 1.28, 4.17], [7.96, 5.52, 3.41], [5.16, 2.87, 8.69], [8.48, 1.89, 5.7], [6.08, 0.55, 8.97], [1.49, 1.95, 8.83], [5.13, 4.97, 0.79], [1.9, 10.56, 10.57], [3.66, 5.68, 6.8], [0.59, 6.42, 6.06], [6.74, 0.25, 0.39], [7.19, 2.9, 7.5], [9.45, 7.24, 4.56]], "Zr": [[1.77, 10.26, 7.67], [9.78, 2.93, 8.11], [4.76, 9.42, 1.25], [1.14, 0.06, 4.13], [0.35, 5.04, 3.78], [5.17, 5.43, 4.31], [8.9, 4.83, 5.9], [9.83, 0.18, 1.16], [7.13, 9.1, 7.48], [9.45, 7.09, 1.59]]}}, "density": {"method": "The volume that VASP's r²SCAN gave after the learned potential's quench.", "known_error": "Against 31 measured amorphous metals it was 3% high on average, and its root-mean-square error in a change was 9%.", "g_per_cm3": 7.82}}